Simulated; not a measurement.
{"formula": "LuInF6", "space_group": "Fm-3m", "property": "refractive index and optical absorption", "method": {"name": "r²SCAN by independent particles, moved to HSE06's gap, without excitons, local fields, phonons or spin–orbit coupling", "program": "dft", "known_error": "In our tests on 54 crystals with direct gaps over 1.2 eV, it missed the refractive index measured below the gap by 3% on average, while Abbe numbers were about a quarter too high, and absorption near the edge was often only half the measured."}, "notes": ["r²SCAN puts lutetium's filled 4f level too high, so it may form the valence top here or mix into it, where a real crystal's doesn't.", "The onsets rest on HSE06's gap, which is too narrow in such halides, and leave out excitons, which lower a real edge and so take back part of that error. In our tests on five, that gap lay from 1.5 eV under the measured edge of absorption to 0.3 above it.", "The remaining notes are on the crystal's structure and ground state.", "The gap of a halide in r²SCAN is typically 25 to 35% too narrow, by our tests."], "caution": "Some of these results are doubtful; see the notes after them.", "structure": {"cell": {"a": 8.401}, "sites": [["Lu", "4a", 0, 0, 0], ["In", "4b", 0.5, 0.5, 0.5], ["F", "24e", 0.2533, 0, 0]], "relaxed_in": "r²SCAN", "starting_structure": "a calculated one, made by putting other elements into a structure from the Materials Project or the Crystallography Open Database and relaxing it with the learned potential PET-OMat"}, "values": {"refractive_index_at_long_wavelengths": 1.38, "electronic_permittivity": 1.9, "refractive_index_at_589_nm": 1.38, "abbe_number": 100, "onset_of_direct_absorption_at_1_per_μm_eV": 8.16, "onset_above_band_gap_eV": 0.21, "onset_of_direct_absorption_at_10_per_μm_eV": 9.09, "direct_absorption_at_589_nm_per_μm": 0, "efficiency_of_an_ideal_solar_cell_0.5_μm_thick_by_direct_absorption_percent": 0.0}, "ground_state": {"method": "r²SCAN", "program": "dft", "energy_above_hull_meV_per_atom": 41, "magnetic_order": "none"}, "notes_on_the_results": {"notes": ["Every transition is moved up by 2.29 eV, which makes the least direct gap 8.13 eV, as in HSE06. The band gap in HSE06 is 7.95 eV, and without phonons nothing is absorbed between the two.", "The transition across r²SCAN's least direct gap, at Γ, is allowed: its Kane energy 2|p|²/m is 1.23 eV, as a mean over polarisations. That is summed over the 3 transitions within about 0.03 eV of the lowest.", "Up to 15 eV, the mean ε₂, smoothed by 0.1 eV, has peaks of 0.56 at 9.3 eV, 1.1 at 10.8 eV, 2.5 at 11.9 eV and 3.0 at 13.2 eV.", "Spin–orbit coupling, which is left out, narrows the least direct gap by 0.12 eV, and may move the onsets by as much."]}, "run_times": {"this_property": ["HSE06 single point with band energies (8 atoms, 4×4×4 k-mesh, bands at 1 k-point): 8 s on 16 vCPUs (Intel Xeon).", "r²SCAN single point with independent-particle optics (8 atoms, 5×5×5 k-mesh, 77 bands, k·p interpolation between the k-points): 21 s on 4 vCPUs (Intel Xeon).", "r²SCAN single point with independent-particle optics (8 atoms, 5×5×5 k-mesh, 1 k-point for the optics, 25 empty bands): 8 s on 4 vCPUs (Intel Xeon).", "Together these used 4.1 vCPU-minutes."]}}